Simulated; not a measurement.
{"formula": "SrRh2SnP", "space_group": "P4/nmm", "property": "electric field gradients and quadrupole couplings", "method": {"name": "r²SCAN", "program": "dft", "known_error": "In our tests on 74 crystals, none a known magnet or with a U, 83 quadrupole couplings lay typically 10% from the measured ones, but small ones can be far off, and in four salts with nearly degenerate d orbitals Fe's Mössbauer splittings were mostly 1.6 to 3 times too large."}, "notes": ["The gradients are for atoms at rest. Vzz is the tensor's principal value of largest size. A coupling is the size of eQVzz/h, for the isotope's tabulated quadrupole moment Q (Stone, IAEA, INDC(NDS)-0833, 2021). A site's number counts its element's sites in the structure's order.", "Spin–orbit coupling is left out, which can move the gradients at and beside Sn. In our tests it moved some heavy elements' by next to nothing, and Bi's in Bi₂Se₃ by over half.", "The gradients are those of the magnetic state, whose order, uneven filling of the orbitals or slight distortion can give a site a gradient or an asymmetry that the structure's symmetry forbids. Where it makes a site's atoms differ, the largest is given. An NQR line leaves out the hyperfine field of that order, which would split it."], "caution": "Some of these results are doubtful; see the notes after them.", "structure": {"origin_choice": 2, "cell": {"a": 4.268, "c": 10.455}, "sites": [["Sr", "2c", 0.25, 0.25, 0.2343], ["Rh", "2a", 0.75, 0.25, 0], ["Rh", "2c", 0.25, 0.25, 0.6624], ["Sn", "2b", 0.75, 0.25, 0.5], ["P", "2c", 0.25, 0.25, 0.8837]], "relaxed_in": "r²SCAN", "starting_structure": "a calculated one from the Open Quantum Materials Database"}, "values": {"sites": {"Sr": {"Vzz_1e21_V_per_m2": 3.39, "asymmetry": 0.0, "Vzz_axis": "along c", "isotope": "87Sr", "quadrupole_coupling_size_MHz": 25.0, "highest_NQR_line_MHz": 4.16}, "Rh1": {"Vzz_1e21_V_per_m2": -0.5, "asymmetry": 0.0}, "Rh2": {"Vzz_1e21_V_per_m2": -4.18, "asymmetry": 0.0}, "Sn": {"Vzz_1e21_V_per_m2": -13.1, "asymmetry": 0.0}, "P": {"Vzz_1e21_V_per_m2": -2.93, "asymmetry": 0.0}}}, "ground_state": {"method": "r²SCAN", "program": "dft", "energy_above_hull_meV_per_atom": 65, "magnetic_order": "antiferromagnetic", "kind_of_order_is_decided_in_this_method": false}, "notes_on_the_results": {"notes": ["At Rh1, Rh2, Sn and P, a coarser mesh of k-points may change the gradient by up to a quarter, or by 0.04 × 10²¹ V/m² where it is small.", "The remaining notes are on the crystal's structure and ground state.", "The magnetic order is undecided, since the lowest states are too close to rank with confidence. DFT often gives a metal weak moments that the real one lacks, so this one's may not be real."]}, "run_times": {"this_property": ["r²SCAN single point with electric field gradients, 2 runs (20 atoms, spin-polarised): 35 s (256 k-points) and 47 s (484 k-points) on 16 vCPUs (AMD EPYC)."]}}